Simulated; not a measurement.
{"formula": "RbTaCl6", "space_group": "C2/c", "property": "effective masses", "method": {"name": "r²SCAN+rVV10 without spin–orbit coupling or phonons, as the bare bands' conductivity masses, averaged over each edge's carriers at 300 K", "program": "The DFT code and BoltzTraP2 26.3.1"}, "notes": ["A carrier's mass is the harmonic mean over directions.", "The distance to the next band is the least at one k-point, among the states within 0.1 eV of the edge.", "Spin–orbit coupling on its heavy atoms can change the masses markedly.", "Coordinates of k are in the reciprocal axes of the conventional cell.", "The remaining notes are on the crystal's structure and ground state.", "The gap of a halide in r²SCAN+rVV10 is typically 25 to 35% too narrow, by our tests."], "caution": "Some of these results are doubtful; see the notes after them.", "structure": {"cell": {"a": 11.859, "b": 6.144, "c": 11.963, "beta": 101.55}, "sites": [["Rb", "4e", 0, 0.0983, 0.25], ["Ta", "4c", 0.25, 0.25, 0], ["Cl", "8f", 0.0782, 0.4004, 0.8945], ["Cl", "8f", 0.147, 0.0618, 0.5351], ["Cl", "8f", 0.214, 0.413, 0.1678]], "relaxed_in": "r²SCAN+rVV10", "starting_structure": "a calculated one from the Materials Project"}, "values": {"electron_mass_mₑ": 3.1, "electron_masses_by_direction_mₑ": {"at 5° from a": 3.9, "across that direction": 2.8}, "electron_density_of_states_mass_mₑ": 3.9, "effective_density_of_conduction_states_at_300_K_per_cm3": 1.9e+20, "conduction_bottom_at": "zone-boundary point k = (0.5, 0.5, −0.5)", "distance_to_the_next_conduction_band_eV": 0.0, "hole_mass_mₑ": 6.7, "hole_masses_by_direction_mₑ": {"at 11° from [101]": 4.8, "at 11° from [10−1]": 7.9, "along b": 9.1}, "hole_density_of_states_mass_mₑ": 16, "effective_density_of_valence_states_at_300_K_per_cm3": 1.7e+21, "valence_top_at": "zone-boundary point k = (0.5, 0.5, −0.5)", "distance_to_the_next_valence_band_eV": 0.0}, "ground_state": {"method": "r²SCAN+rVV10", "program": "dft", "energy_above_hull_meV_per_atom": 0, "magnetic_order": "none"}, "notes_on_the_results": {"notes": ["A check of the slopes at some points suggests that the interpolation makes the holes about 11% too heavy."], "on_the_method": {"known_error": "We have no test on bands as narrow as its electrons' and holes', whose masses depend strongly on the functional, and whose real carriers often hop as small polarons."}}, "run_times": {"this_property": ["r²SCAN+rVV10 single point with band energies, 6 runs (16 atoms, 24 k-points): from 9 s (bands at 40 k-points) to 52 s (bands at 260 k-points) on 16 vCPUs, summing to 2.5 min.", "r²SCAN+rVV10 single point with band energies (16 atoms, 24 k-points, bands at 1 k-point): 11 s on 4 vCPUs (Intel Xeon).", "BoltzTraP2, band interpolation and Boltzmann transport (16 atoms, 17 bands, 590 irreducible k-points): 27 s on 4 vCPUs (AMD EPYC).", "Together these used 42 vCPU-minutes."]}}